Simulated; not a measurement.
{"material": "amorphous B₅₀N₃₀Si₁₄H₆ at 2.748 g/cm³", "family": "covalent amorphous films", "design": {"base": "B", "second": "Si", "second_percent": 14, "third": "N", "third_percent": 30, "fourth": "H", "fourth_percent": 6, "packing": 96}, "nominal_atomic_percent": {"B": 50.0, "H": 6.0, "N": 30.0, "Si": 14.0}, "method": "One cell of this glass, which learned potentials quenched from the melt and DFT then relaxed. One cell's values scatter about the glass's. Springs hindered gas molecules from forming while it was hot, and where there is Si they also hinder any O from bonding to C or H. The density is an input. So fast a quench leaves far more dangling bonds than a real film has, and the composition may really crystallise or unmix. VASP then calculated the cells in r²SCAN+rVV10 at one k-point, without spin. A cell counts as relaxed if no force is over 0.15 eV/Å. A learned potential proposes how the ions follow a strain or a field, and directions in which it slides are pinned. That can leave one cell's modulus a fifth too high. The moduli are Voigt's averages, an upper bound. Neighbours are counted within 0.4 Å of the sum of their covalent radii but not across four-membered rings, and their means are over the atoms other than hydrogen. The mean bond length averages each kind of bond's median, and leaves out bonds to hydrogen. The formation energy is from the elements' crystals and molecules, whose runs had their own cutoff and k-meshes, with no correction. The electrons' responses are plain r²SCAN's. The spectrum is of independent electrons on a finer mesh, with the empty bands raised by HSE06's shift. The index is at 633 nm, from ε∞ in a finite field, with that spectrum's dispersion. A defect's absorption can pull a cell's index below √ε∞.", "check_against_measurements": {"summary": "Against measurements on deposited films, at their measured densities, this method's mean error, and its root-mean-square error in a change, were: Young's modulus 15% high and 31% (9 cases, and 4 with no value); index 31% high and 76% (10 cases, and 7 with no value); dielectric constant κ 4% low and 23% (13 cases, and 1 with no value). Over amorphous materials of all sorts, they were 1% high and 2% for 50 bond lengths, and 1% high and 13% for 53 coordination numbers. The index did no better than predicting no change. No formation energy or thermal conductivity was compared.", "properties": {"Young's modulus": {"bar": "missed, with an error in a change of 31%, against a bar of 22% and 143% for predicting no change", "least_change_taken_as_resolved": "37%"}, "dielectric constant κ": {"bar": "missed, with an error in a change of 23%, against a bar of 15% and 40% for predicting no change", "least_change_taken_as_resolved": "27%"}, "mean bond length": {"bar": "missed, with an error in a change of 2.7% among films, against a bar of 2% and 22% for predicting no change", "least_change_taken_as_resolved": "4%"}, "mean coordination number": {"bar": "missed, with an error in a change of 13% (15% among films), against a bar of 10% and 69% for predicting no change", "least_change_taken_as_resolved": "17%"}}, "failed": {"refractive index": "an error in a change of 76%, against a bar of 3.5% and 18% for predicting no change"}}, "atoms_in_the_cell": {"B": 51, "H": 6, "N": 31, "Si": 14}, "density_g_per_cm3": 2.748, "youngs_modulus_gpa": 314.609, "mean_coordination": 4.156, "mean_bond_length_angstrom": 1.717, "formation_energy_ev_per_atom": -0.397, "pressure_gpa": 4.217, "bulk_modulus_gpa": 195.118, "shear_modulus_gpa": 127.758, "failures": [], "structure_from_the_learned_potential": {"cubic_cell_side_angstrom": 9.423, "positions_angstrom": {"B": [[7.454, 8.374, 6.269], [4.868, 3.579, 5.389], [3.02, 5.639, 4.53], [9.181, 6.241, 9.273], [6.251, 2.268, 5.285], [6.904, 9.24, 0.881], [3.073, 2.6, 0.156], [6.299, 7.706, 1.831], [5.936, 8.006, 5.218], [7.779, 5.448, 5.964], [1.436, 7.99, 5.448], [4.563, 2.051, 6.203], [3.373, 3.982, 4.65], [6.94, 4.954, 4.373], [5.209, 6.592, 5.917], [4.647, 7.478, 1.75], [4.208, 0.267, 0.764], [1.4, 6.522, 9.255], [0.73, 5.494, 6.209], [1.428, 0.746, 9.085], [6.551, 4.747, 0.454], [2.724, 1.589, 4.564], [7.819, 6.368, 4.279], [9.295, 0.217, 1.463], [5.907, 5.026, 5.688], [0.541, 0.693, 4.083], [1.685, 2.459, 7.449], [6.264, 5.906, 7.172], [3.952, 8.523, 8.78], [5.947, 7.758, 6.951], [7.561, 7.994, 4.584], [3.917, 9.137, 5.966], [2.033, 1.408, 1.961], [3.542, 6.623, 6.131], [1.783, 5.524, 3.17], [6.479, 2.776, 7.567], [7.242, 3.4, 8.965], [2.163, 4.868, 6.665], [8.216, 5.276, 0.897], [4.508, 7.047, 0.109], [1.051, 3.233, 3.616], [6.017, 4.481, 8.195], [2.323, 7.007, 4.008], [7.593, 6.955, 7.209], [7.855, 8.971, 3.311], [6.015, 6.401, 4.379], [8.732, 8.831, 8.479], [0.27, 0.472, 6.693], [8.487, 7.098, 5.698], [5.316, 0.631, 8.235], [5.565, 5.9, 8.894]], "H": [[0.466, 2.807, 1.524], [1.862, 3.571, 1.743], [7.615, 0.872, 7.2], [8.425, 3.454, 8.756], [2.536, 5.091, 2.295], [0.032, 7.465, 2.248]], "N": [[3.459, 1.65, 1.241], [6.683, 9.025, 2.389], [2.18, 1.899, 8.678], [2.07, 0.741, 3.422], [0.809, 9.246, 8.083], [0.656, 4.646, 3.512], [2.473, 3.559, 7.093], [0.508, 6.889, 5.9], [0.479, 1.977, 6.856], [2.774, 8.001, 6.305], [5.808, 0.656, 0.26], [1.315, 2.779, 2.095], [4.157, 8.896, 2.078], [7.382, 3.965, 3.448], [3.525, 3.996, 0.271], [8.309, 9.367, 0.443], [8.309, 7.288, 8.495], [3.481, 1.171, 5.733], [9.019, 0.241, 2.911], [9.344, 2.272, 4.228], [6.633, 1.442, 4.182], [4.927, 8.827, 7.501], [0.723, 9.344, 5.35], [7.226, 2.58, 6.305], [2.414, 2.975, 4.288], [1.205, 0.544, 1.054], [5.207, 1.884, 7.527], [4.862, 8.904, 4.808], [3.324, 5.603, 7.248], [8.161, 0.019, 7.1], [8.974, 4.628, 6.239]], "Si": [[4.491, 6.113, 3.139], [7.765, 2.315, 3.22], [6.552, 2.265, 1.043], [4.585, 2.328, 2.488], [4.211, 3.978, 7.249], [8.576, 5.148, 2.868], [5.359, 0.415, 3.423], [3.116, 5.644, 9.054], [7.1, 6.844, 0.365], [2.157, 8.026, 8.083], [2.678, 8.567, 2.912], [1.376, 7.053, 1.787], [4.823, 4.388, 1.53], [8.89, 2.941, 5.93]]}}, "structure_relaxed_by_dft": {"cubic_cell_side_angstrom": 9.423, "positions_angstrom": {"B": [[7.439, 8.364, 6.258], [4.886, 3.543, 5.386], [3.052, 5.589, 4.532], [9.226, 6.175, 9.133], [6.277, 2.291, 5.309], [6.944, 9.408, 0.942], [3.068, 2.617, 0.156], [6.248, 7.62, 1.867], [5.91, 7.99, 5.21], [7.756, 5.437, 6.081], [1.356, 8.074, 5.642], [4.566, 2.078, 6.253], [3.408, 3.951, 4.627], [7.014, 4.952, 4.428], [5.195, 6.573, 5.886], [4.589, 7.547, 1.661], [4.217, 0.308, 0.749], [1.428, 6.515, 9.183], [0.719, 5.516, 6.201], [1.435, 0.752, 9.097], [6.334, 4.799, 0.477], [2.756, 1.603, 4.559], [7.809, 6.39, 4.098], [9.306, 0.199, 1.483], [5.93, 4.981, 5.702], [0.548, 0.71, 4.101], [1.689, 2.454, 7.467], [6.222, 5.926, 7.171], [3.948, 8.573, 8.759], [5.923, 7.737, 6.932], [7.541, 7.963, 4.567], [3.926, 9.154, 5.962], [2.025, 1.422, 1.963], [3.518, 6.616, 6.031], [1.823, 5.471, 3.053], [6.558, 2.815, 7.594], [7.143, 3.527, 9.105], [2.119, 4.868, 6.739], [8.208, 4.953, 0.645], [4.529, 7.165, 0.064], [1.057, 3.247, 3.626], [5.906, 4.487, 8.179], [2.668, 6.872, 3.738], [7.589, 6.919, 7.187], [7.861, 8.92, 3.305], [6.049, 6.428, 4.356], [8.718, 8.831, 8.495], [0.241, 0.509, 6.734], [8.472, 7.069, 5.673], [5.347, 0.61, 8.216], [5.51, 5.956, 8.825]], "H": [[0.459, 2.798, 1.542], [1.862, 3.581, 1.783], [7.576, 0.866, 7.212], [8.471, 3.902, 9.195], [2.577, 4.854, 2.319], [0.036, 7.276, 2.206]], "N": [[3.46, 1.665, 1.236], [6.679, 8.962, 2.379], [2.188, 1.897, 8.681], [2.072, 0.753, 3.439], [0.79, 9.249, 8.103], [0.65, 4.678, 3.497], [2.465, 3.565, 7.112], [0.504, 6.91, 5.84], [0.463, 1.996, 6.901], [2.753, 8.018, 6.271], [5.8, 0.626, 0.27], [1.309, 2.778, 2.111], [4.154, 8.949, 2.079], [7.388, 3.947, 3.44], [3.505, 4.011, 0.282], [8.299, 9.351, 0.456], [8.316, 7.264, 8.51], [3.512, 1.189, 5.752], [9.007, 0.246, 2.924], [9.354, 2.284, 4.253], [6.627, 1.425, 4.235], [4.92, 8.841, 7.458], [0.702, 9.378, 5.392], [7.263, 2.627, 6.325], [2.403, 2.98, 4.326], [1.183, 0.57, 1.054], [5.324, 1.868, 7.53], [4.836, 8.876, 4.781], [3.307, 5.616, 7.205], [8.13, 0.016, 7.125], [8.976, 4.644, 6.312]], "Si": [[4.579, 6.188, 3.105], [7.787, 2.273, 3.28], [6.529, 2.251, 1.123], [4.6, 2.344, 2.469], [4.198, 4.007, 7.191], [8.56, 5.083, 2.754], [5.335, 0.407, 3.423], [3.159, 5.631, 9.005], [7.114, 6.691, 0.376], [2.168, 8.044, 8.095], [2.636, 8.576, 2.871], [1.432, 7.03, 1.705], [4.717, 4.428, 1.645], [8.917, 2.963, 5.94]]}}, "run_times": ["melt and quenches on learned NEPs in LAMMPS, and an anneal on PET-MAD-S 1.6, 6 runs (102 to 107 atoms): 5,019 to 6,619 s each on 4 vCPUs (AMD EPYC).", "r²SCAN+rVV10 relaxation in VASP, 6 runs (102 to 107 atoms): 607 to 1,612 s each on 16 vCPUs (AMD EPYC).", "r²SCAN response to a field in VASP, 4 runs (102 to 107 atoms): 777 to 1,302 s each on 16 vCPUs (AMD EPYC).", "r²SCAN+rVV10 force constants in VASP, 3 runs (102 to 105 atoms): 652 to 979 s each on 16 vCPUs (AMD EPYC).", "r²SCAN+rVV10 elastic constants in VASP, 6 runs (102 to 107 atoms): 498 to 1,426 s each on 16 vCPUs (AMD EPYC, Intel Xeon).", "HSE06 levels in VASP, 4 runs (102 to 107 atoms): 45 to 70 s each on 16 vCPUs (AMD EPYC, Intel Xeon).", "r²SCAN optical spectrum in VASP, 4 runs (102 to 107 atoms): 193 to 351 s each on 16 vCPUs (AMD EPYC, Intel Xeon).", "r²SCAN+rVV10 force constants in VASP, with no result: 715 s on 16 vCPUs (AMD EPYC)."]}